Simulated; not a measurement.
{"formula": "LaSc5Mg4", "space_group": "P4/mmm", "property": "electric field gradients and quadrupole couplings", "method": {"name": "r²SCAN", "program": "dft", "known_error": "In our tests on 74 crystals, none a known magnet or with a U, 83 quadrupole couplings lay typically 10% from the measured ones, but small ones can be far off, and in four salts with nearly degenerate d orbitals Fe's Mössbauer splittings were mostly 1.6 to 3 times too large."}, "notes": ["The gradients are for atoms at rest. Vzz is the tensor's principal value of largest size. A coupling is the size of eQVzz/h, for the isotope's tabulated quadrupole moment Q (Stone, IAEA, INDC(NDS)-0833, 2021). A site's number counts its element's sites in the structure's order.", "The gradients are those of the magnetic state, whose order, uneven filling of the orbitals or slight distortion can give a site a gradient or an asymmetry that the structure's symmetry forbids. Where it makes a site's atoms differ, the largest is given. An NQR line leaves out the hyperfine field of that order, which would split it.", "The remaining notes are on the crystal's structure and ground state.", "r²SCAN can give a metal moments that are too large, or that the real one lacks, and can choose the wrong order."], "caution": "Some of these results are doubtful; see the notes after them.", "structure": {"cell": {"a": 3.59, "c": 19.328}, "sites": [["La", "1a", 0, 0, 0], ["Sc", "1d", 0.5, 0.5, 0.5], ["Sc", "2h", 0.5, 0.5, 0.1248], ["Sc", "2h", 0.5, 0.5, 0.3138], ["Mg", "2g", 0, 0, 0.2198], ["Mg", "2g", 0, 0, 0.4067]], "relaxed_in": "r²SCAN", "starting_structure": "a calculated one from the Alexandria database"}, "values": {"sites": {"La": {"Vzz_1e21_V_per_m2": -9.67, "asymmetry": 0.0, "isotope": "139La", "quadrupole_coupling_size_MHz": 48.2, "highest_NQR_line_MHz": 10.3}, "Sc1": {"Vzz_1e21_V_per_m2": 0.42, "asymmetry": 0.0, "Vzz_axis": "along c", "isotope": "45Sc", "quadrupole_coupling_size_MHz": 2.22, "highest_NQR_line_MHz": 0.476}, "Sc2": {"Vzz_1e21_V_per_m2": 0.82, "asymmetry": 0.0, "Vzz_axis": "along c", "isotope": "45Sc", "quadrupole_coupling_size_MHz": 4.37, "highest_NQR_line_MHz": 0.937}, "Sc3": {"Vzz_1e21_V_per_m2": 0.43, "asymmetry": 0.0, "Vzz_axis": "along c", "isotope": "45Sc", "quadrupole_coupling_size_MHz": 2.28, "highest_NQR_line_MHz": 0.488}, "Mg1": {"Vzz_1e21_V_per_m2": -0.09, "asymmetry": 0.0, "isotope": "25Mg", "quadrupole_coupling_size_MHz": 0.441, "highest_NQR_line_MHz": 0.132}, "Mg2": {"Vzz_1e21_V_per_m2": 0.02}}}, "ground_state": {"method": "r²SCAN", "program": "dft", "energy_above_hull_meV_per_atom": 54, "magnetic_order": "antiferromagnetic"}, "notes_on_the_results": {"notes": ["At La, Mg1 and Mg2, a coarser mesh of k-points may change the gradient by up to a quarter, or by 0.04 × 10²¹ V/m² where it is small.", "At Mg2 the asymmetry comes out as 0.00, and 25Mg's coupling and highest NQR line as 0.107 and 0.032 MHz. Only Vzz is given as a value, and it shows only that the gradient is near zero, since in a metal so small a one may be mostly the k-mesh's noise."]}, "run_times": {"this_property": ["r²SCAN single point with electric field gradients, 3 runs (20 atoms, spin-polarised): from 4.2 min to 12 min (both of those: 392 k-points) on 16 vCPUs (AMD EPYC), summing to 24 min."]}}